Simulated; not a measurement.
{"material": "amorphous Al₄₉Zn₄₀Si₁₁ oxide", "family": "silicate glasses and oxynitrides", "design": {"base": "Al", "second": "Zn", "second_percent": 40, "third": "Si", "third_percent": 11, "fourth": null, "fourth_percent": 0, "nitrogen": 0}, "nominal_atomic_percent": {"Al": 20.81, "O": 57.54, "Si": 4.67, "Zn": 16.99}, "method": "One cell of this glass, which learned potentials quenched from the melt and DFT then relaxed. One cell's values scatter about the glass's. Springs kept the hot anions from pairing. So fast a quench leaves more disorder than a real glass has, and the composition may really crystallise or unmix. VASP then calculated the cells in r²SCAN+rVV10 at one k-point, without spin. A cell counts as relaxed if no force is over 0.15 eV/Å. A learned potential proposes how the ions follow a strain or a field, and directions in which it slides are pinned. That can leave one cell's modulus a fifth too high. The moduli are Voigt's averages, an upper bound. Neighbours are counted within 1.32 times the cation's usual distance to its three nearest anions, and their means are over the cations. The mean bond length averages each kind of bond's median. The formation energy is from the elements' crystals and molecules, whose runs had their own cutoff and k-meshes, with no correction. The electrons' responses are plain r²SCAN's. The spectrum is of independent electrons on a finer mesh, with the empty bands raised by HSE06's shift. Tauc's line is fitted where α is 30,000 to 200,000 per cm, and no gap is given where it ends well below the cells' lowest transitions. The index is at 633 nm, from ε∞ in a finite field, with that spectrum's dispersion.", "check_against_measurements": {"summary": "Against measurements on dense films and bulk glasses of oxides and oxynitrides, this method's mean error, and its root-mean-square error in a change, were: density 1% low and 5% (45 cases); Young's modulus 18% low and 21% (29 cases); index 1% high and 3% (34 cases); dielectric constant κ 3% low and 37% (76 cases); Tauc gap 13% low and 23% (31 cases, and 1 with no value). Over amorphous materials of all sorts, they were 1% high and 2% for 50 bond lengths, and 1% high and 13% for 53 coordination numbers. No formation energy or thermal conductivity was compared.", "properties": {"density": {"bar": "met", "least_change_taken_as_resolved": "12%"}, "Young's modulus": {"bar": "missed, with an error in a change of 21% (23% among films), against a bar of 11% and 64% for predicting no change", "least_change_taken_as_resolved": "26%"}, "refractive index": {"bar": "missed, with an error in a change of 4.1% among films, against a bar of 3.5% and 19% for predicting no change", "least_change_taken_as_resolved": "7%"}, "dielectric constant κ": {"bar": "missed, with an error in a change of 37% (45% among films), against a bar of 15% and 90% for predicting no change", "least_change_taken_as_resolved": "57%"}, "Tauc gap": {"bar": "missed, with an error in a change of 23%, against a bar of 9% and 39% for predicting no change", "least_change_taken_as_resolved": "26%"}, "mean bond length": {"bar": "missed, with an error in a change of 2.7% among films, against a bar of 2% and 22% for predicting no change", "least_change_taken_as_resolved": "4%"}, "mean coordination number": {"bar": "missed, with an error in a change of 13% (15% among films), against a bar of 10% and 69% for predicting no change", "least_change_taken_as_resolved": "17%"}}}, "atoms_in_the_cell": {"Al": 20, "O": 57, "Si": 5, "Zn": 17}, "density_g_per_cm3": 3.489, "youngs_modulus_gpa": 96.995, "mean_coordination": 4.048, "mean_bond_length_angstrom": 1.826, "formation_energy_ev_per_atom": -2.578, "bulk_modulus_gpa": 82.357, "shear_modulus_gpa": 37.2, "failures": [], "structure_from_the_learned_potential": {"cubic_cell_side_angstrom": 10.886, "positions_angstrom": {"Al": [[8.406, 5.486, 1.943], [4.826, 6.612, 9.407], [4.936, 2.903, 2.884], [7.571, 2.557, 6.863], [5.052, 0.121, 1.1], [7.965, 3.118, 3.778], [0.1, 4.171, 2.898], [2.154, 6.687, 1.856], [1.685, 2.709, 7.914], [0.364, 9.433, 9.441], [8.533, 10.384, 7.799], [0.918, 3.322, 0.12], [8.893, 7.611, 8.667], [10.486, 6.392, 10.7], [4.265, 3.684, 10.857], [5.409, 5.732, 1.635], [7.169, 5.452, 10.127], [2.49, 8.107, 7.401], [1.137, 7.924, 4.88], [2.281, 5.703, 9.535]], "O": [[7.776, 9.021, 8.676], [3.71, 8.331, 6.155], [10.876, 2.985, 1.57], [9.153, 4.442, 3.182], [1.682, 4.501, 8.38], [8.843, 9.708, 2.071], [3.575, 3.353, 3.924], [2.324, 8.469, 1.458], [3.876, 5.71, 5.617], [8.775, 2.316, 10.037], [6.244, 5.852, 8.614], [6.044, 0.208, 10.526], [3.118, 1.764, 8.391], [6.861, 6.104, 2.692], [8.873, 7.052, 7.043], [2.408, 3.317, 6.3], [0.894, 10.195, 0.012], [1.279, 9.721, 5.117], [5.487, 2.983, 9.808], [8.725, 6.148, 9.666], [3.898, 6.509, 1.77], [5.879, 3.004, 6.652], [8.488, 2.528, 5.343], [5.046, 1.371, 2.214], [8.326, 3.93, 7.677], [3.312, 10.79, 0.56], [2.525, 7.371, 3.951], [1.448, 6.473, 0.02], [7.669, 8.105, 4.137], [10.622, 0.733, 4.179], [3.879, 5.219, 10.099], [10.416, 7.891, 9.6], [1.329, 7.116, 6.437], [10.462, 7.724, 4.205], [3.132, 6.865, 8.478], [10.001, 10.5, 8.815], [0.879, 2.19, 9.632], [5.014, 4.045, 1.527], [5.458, 9.447, 1.81], [6.818, 5.749, 5.341], [0.303, 1.7, 7.149], [0.783, 3.377, 4.334], [9.359, 9.968, 6.328], [1.052, 5.515, 2.475], [1.497, 10.653, 2.554], [7.677, 1.044, 7.815], [2.67, 3.048, 0.302], [6.037, 6.396, 0.157], [9.538, 6.68, 1.33], [4.741, 8.32, 9.886], [8.247, 1.923, 2.536], [2.26, 1.212, 4.666], [5.165, 7.431, 4.102], [6.274, 3.5, 3.851], [10.733, 4.631, 10.366], [7.85, 4.481, 0.619], [1.519, 9.413, 8.099]], "Si": [[6.661, 6.847, 4.201], [1.23, 0.108, 4.1], [3.814, 7.223, 4.979], [1.987, 10.002, 1.163], [2.305, 2.84, 4.754]], "Zn": [[2.25, 5.343, 6.662], [7.544, 5.642, 7.116], [10.132, 1.486, 8.973], [0.348, 10.492, 6.805], [2.649, 1.232, 10.161], [9.756, 8.146, 2.556], [4.743, 2.561, 8.035], [6.223, 9.417, 9.694], [10.374, 2.207, 5.474], [9.287, 0.417, 2.887], [7.094, 9.262, 2.593], [5.265, 4.342, 5.378], [8.947, 2.769, 0.983], [4.306, 8.213, 0.894], [9.41, 4.094, 9.155], [6.963, 1.703, 9.798], [9.127, 8.212, 5.55]]}}, "structure_relaxed_by_dft": {"cubic_cell_side_angstrom": 10.876, "positions_angstrom": {"Al": [[8.393, 5.486, 1.937], [4.814, 6.609, 9.396], [4.922, 2.909, 2.866], [7.551, 2.56, 6.858], [5.051, 0.118, 1.101], [7.949, 3.111, 3.767], [0.093, 4.17, 2.901], [2.149, 6.676, 1.85], [1.662, 2.692, 7.912], [0.367, 9.433, 9.441], [8.506, 10.371, 7.792], [0.908, 3.303, 0.126], [8.915, 7.611, 8.657], [10.478, 6.382, 10.69], [4.252, 3.661, 10.836], [5.402, 5.721, 1.621], [7.175, 5.5, 10.118], [2.498, 8.114, 7.41], [1.143, 7.911, 4.884], [2.284, 5.689, 9.531]], "O": [[7.775, 8.995, 8.667], [3.72, 8.34, 6.17], [10.867, 2.976, 1.583], [9.137, 4.428, 3.168], [1.684, 4.481, 8.386], [8.862, 9.701, 2.02], [3.554, 3.353, 3.896], [2.301, 8.454, 1.46], [3.889, 5.718, 5.609], [8.749, 2.318, 10.031], [6.245, 5.862, 8.609], [6.08, 0.185, 10.551], [3.084, 1.716, 8.367], [6.847, 6.105, 2.676], [8.904, 7.037, 7.037], [2.414, 3.309, 6.3], [0.88, 10.203, 0.022], [1.277, 9.705, 5.12], [5.415, 2.899, 9.778], [8.738, 6.155, 9.659], [3.891, 6.494, 1.79], [5.863, 3.008, 6.629], [8.467, 2.539, 5.338], [5.016, 1.37, 2.211], [8.298, 3.924, 7.688], [3.313, 10.767, 0.559], [2.542, 7.389, 3.958], [1.455, 6.443, 0.033], [7.703, 8.1, 4.094], [10.612, 0.731, 4.186], [3.887, 5.206, 10.088], [10.435, 7.88, 9.595], [1.342, 7.117, 6.446], [10.466, 7.7, 4.204], [3.127, 6.86, 8.477], [9.978, 10.477, 8.808], [0.871, 2.179, 9.627], [5.014, 4.037, 1.501], [5.449, 9.436, 1.819], [6.84, 5.763, 5.323], [0.283, 1.699, 7.144], [0.778, 3.366, 4.331], [9.345, 9.96, 6.324], [1.038, 5.53, 2.503], [1.499, 10.651, 2.558], [7.657, 1.044, 7.806], [2.654, 3.041, 0.308], [6.022, 6.426, 0.155], [9.526, 6.676, 1.325], [4.711, 8.32, 9.87], [8.233, 1.91, 2.532], [2.267, 1.206, 4.679], [5.185, 7.463, 4.115], [6.262, 3.508, 3.826], [10.725, 4.618, 10.37], [7.819, 4.5, 0.607], [1.525, 9.417, 8.106]], "Si": [[6.673, 6.856, 4.177], [1.232, 0.107, 4.107], [3.829, 7.242, 4.981], [1.982, 9.992, 1.168], [2.301, 2.837, 4.75]], "Zn": [[2.256, 5.332, 6.665], [7.541, 5.651, 7.105], [10.107, 1.468, 9.005], [0.342, 10.492, 6.807], [2.644, 1.217, 10.149], [9.755, 8.139, 2.56], [4.698, 2.539, 7.983], [6.228, 9.384, 9.71], [10.351, 2.22, 5.471], [9.322, 0.42, 2.847], [7.113, 9.27, 2.552], [5.27, 4.357, 5.357], [8.926, 2.773, 0.981], [4.309, 8.195, 0.901], [9.403, 4.087, 9.15], [6.943, 1.695, 9.771], [9.133, 8.208, 5.543]]}}, "run_times": ["melt and quench on the learned potential PET-MAD-S 1.6 (with VASP's single points, to correct its pressure), 6 runs (97 to 103 atoms): 1,579 to 5,107 s each on 16 vCPUs (AMD EPYC, Intel Xeon).", "r²SCAN+rVV10 relaxation in VASP, 6 runs (97 to 103 atoms): 824 to 1,642 s each on 16 vCPUs (AMD EPYC).", "r²SCAN response to a field in VASP, 4 runs (97 to 101 atoms): 659 to 2,387 s each on 16 vCPUs (AMD EPYC, Intel Xeon).", "r²SCAN+rVV10 force constants in VASP, 4 runs (97 to 101 atoms): 843 to 1,770 s each on 16 vCPUs (AMD EPYC, Intel Xeon).", "r²SCAN+rVV10 elastic constants in VASP, 6 runs (97 to 103 atoms): 1,643 to 2,193 s each on 16 vCPUs (AMD EPYC, Intel Xeon).", "HSE06 levels in VASP, 4 runs (97 to 101 atoms): 109 to 265 s each on 16 vCPUs (AMD EPYC, Intel Xeon).", "r²SCAN optical spectrum in VASP, 4 runs (97 to 101 atoms): 1,054 to 1,271 s each on 16 vCPUs (AMD EPYC)."]}